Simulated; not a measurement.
{"formula": "BaSnP", "space_group": "P4/nmm", "property": "Mössbauer parameters", "of": {"nucleus": "119Sn"}, "method": {"name": "r²SCAN+rVV10", "program": "dft", "known_error": "In our tests its isomer shifts missed 27 measured ones by 0.12 mm/s on average, and its splittings were typically a quarter off, and too large for tin(II)."}, "notes": ["The parameters are for atoms at rest. Velocities are for the γ ray of 23.87 keV. The splitting has the sign of eQVzz, for the excited level's tabulated quadrupole moment Q of −132 mb (Stone, IAEA, INDC(NDS)-0833, 2021).", "The isomer shift is against CaSnO₃ or SnO₂, from the density at the nucleus by a straight line that is fitted to the measured shifts of 27 sites. How well it ranks similar crystals hasn't been tested.", "Spin–orbit coupling is left out, which can move the gradients at and beside Sn. In our tests it moved some heavy elements' by next to nothing, and Bi's in Bi₂Se₃ by over half."], "values": {"sites": {"Sn": {"isomer_shift_mm_per_s": 2.41, "quadrupole_splitting_mm_per_s": 2.04, "Vzz_1e21_V_per_m2": -24.6, "asymmetry": 0, "Vzz_axis": "along c (towards a neighbouring P)"}}}, "structure": {"origin_choice": 2, "cell": {"a": 4.591, "c": 9.147}, "sites": [["Ba", "2c", 0.25, 0.25, 0.1751], ["Sn", "2c", 0.25, 0.25, 0.5563], ["P", "2c", 0.25, 0.25, 0.8236]], "relaxed_in": "r²SCAN+rVV10", "starting_structure": "a calculated one, made by putting other elements into a structure from the Materials Project or the Crystallography Open Database and relaxing it with the learned potential PET-OMat"}, "ground_state": {"method": "r²SCAN+rVV10", "program": "dft", "energy_above_hull_meV_per_atom": 26, "magnetic_order": "none"}, "notes_on_the_results": {"notes": ["By Löwdin's projections, Sn's valence shell holds 1.51 s and 2.37 p electrons, of which the p orbital along the axis of Vzz holds 0.85 electrons, and the two across it 0.76 each on average. These counts move charge from anions to cations, so they compare only between sites with like neighbours, and to about 0.03 electron. In our tests an imbalance of under 0.2 electron followed the gradient poorly. In a few test crystals an s electron was worth about +3.6 mm/s of shift, and a p electron −0.4."]}, "run_times": {"this_property": ["r²SCAN+rVV10 single point with electric field gradients (6 atoms, 1,944 k-points): 10 s on 16 vCPUs (AMD EPYC).", "r²SCAN+rVV10 single point with electric field gradients (6 atoms, 968 k-points): 18 s on 4 vCPUs (AMD EPYC).", "r²SCAN+rVV10 single point (6 atoms, 486 k-points): 16 s on 4 vCPUs (AMD EPYC).", "Together these used 4.9 vCPU-minutes."]}}